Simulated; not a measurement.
{"formula": "CuZnSn", "space_group": "F-43m", "property": "relaxed structure and formation energy", "method": {"name": "r²SCAN", "program": "dft", "known_error": "On alloys and other crystals with few anions or none in our tests, it missed measured formation enthalpies by 0.05 eV per atom and volumes by 1.5% on average. Its competing phases and elements may have used any of our builds. Put on one zero, their energies agreed within 0.13 meV per atom in nine of ten, but about one magnetic run in fifty ended in another state."}, "notes": ["A learned potential took the relaxation's first steps, and DFT finished it. No distortion of lower symmetry was looked for, except any that an order of spins or orbitals brings, so the crystal may be unstable against one.", "The values with spin–orbit coupling rest on a further run, with no atom moved. All the others leave it out.", "The hull is built from a list of measured and predicted phases of these elements, in the same method. Most of those were relaxed by a learned potential and then loosely by DFT, which in a few left the potential's cell as it was.", "In our tests the cohesive energies of 22 transition metals missed by 0.4 eV per atom on average, and a compound carries its elements' errors in proportion.", "The states at the Fermi level are averaged over about 0.1 eV.", "The formation energy is relative to fcc Cu, hcp Zn and grey Sn.", "Our list of phases has no other structure of this formula, so none was compared.", "r²SCAN puts grey tin, the reference for Sn, about 0.1 eV per atom too far below white tin, the metal (against the real difference in Mehl et al., arXiv:2010.07168). So a metal's formation energy can be about 0.1 eV too high for each Sn atom, as our fit to measured intermetallics also finds, with a wide scatter. That changes its energy above the hull only where elemental Sn is a competing phase."], "structure": {"cell": {"a": 6}, "sites": [["Cu", "4a", 0, 0, 0], ["Zn", "4c", 0.25, 0.25, 0.25], ["Sn", "4d", 0.75, 0.75, 0.75]], "relaxed_in": "r²SCAN", "before_relaxation": {"source": "a calculated one from the Open Quantum Materials Database", "space_group": "F-43m", "cell": {"a": 6.098}, "sites": [["Cu", "4a", 0, 0, 0], ["Zn", "4c", 0.25, 0.25, 0.25], ["Sn", "4d", 0.75, 0.75, 0.75]]}}, "values": {"formation_energy_eV_per_atom": -0.005, "energy_above_hull_meV_per_atom": 69, "cohesive_energy_eV_per_atom": 2.88, "band_gap_eV": 0.0, "states_at_fermi_level_per_eV_per_atom": 0.3, "unenhanced_sommerfeld_coefficient_mJ_per_K2_per_mol_of_atoms": 0.7, "density_g_per_cm3": 7.61, "volume_Å3_per_atom": 18.0, "magnetic_order": "none", "formation_energy_with_spin_orbit_eV_per_atom": -0.003, "band_gap_with_spin_orbit_eV": 0.0, "states_at_fermi_level_with_spin_orbit_per_eV_per_atom": 0.3, "dimensions_of_bonding": 3, "is_polar": false, "nearest_neighbours_Å": {"Cu–Sn": 2.6, "Cu–Zn": 2.6}, "neighbours": {"Cu": "4 Zn at 2.60 Å and 4 Sn at 2.60 Å", "Zn": "4 Cu at 2.60 Å and 6 Sn at 3.00 Å", "Sn": "4 Cu at 2.60 Å and 6 Zn at 3.00 Å"}, "lowest_mixture_of_other_formulas": [{"formula": "Cu5Zn8", "space_group": "I-43m", "share_of_atoms": 0.456, "formation_energy_eV_per_atom": -0.126, "structure_is_from": "the Materials Project"}, {"formula": "Sn", "share_of_atoms": 0.333}, {"formula": "Cu3Zn", "space_group": "Pm-3m", "share_of_atoms": 0.21, "formation_energy_eV_per_atom": -0.076, "structure_is_by_analogy": true}], "energy_above_that_mixture_meV_per_atom": 69}, "notes_on_the_results": {"notes": ["The relaxed crystal is itself among the listed phases, one built by analogy with a form of MgCuSn.", "No lower state came from starting with parallel spins."]}, "run_times": {"relaxation_and_ground_state": ["The learned potential PET-MAD, first guess at the structure, which DFT may not use (3 atoms): 9 s on 4 vCPUs (AMD EPYC).", "r²SCAN single point, 4 runs (3 atoms): from 5 s (9×9×9 k-mesh, light settings) to 6 s (9×9×9 k-mesh, spin-polarised, light settings) on 4 vCPUs (AMD EPYC), summing to 22 s.", "r²SCAN relaxation, 2 runs (3 atoms): 5 s (9×9×9 k-mesh, 2 steps) and 13 s (16×16×16 k-mesh, 5 steps) on 4 vCPUs (AMD EPYC).", "r²SCAN single point with band energies (3 atoms, 9×9×9 k-mesh, bands at 145 k-points): 7 s on 4 vCPUs (AMD EPYC).", "r²SCAN single point with density of states (3 atoms, 14×14×14 k-mesh): 8 s on 4 vCPUs (AMD EPYC).", "r²SCAN+SOC single point with density of states (3 atoms, 14×14×14 k-mesh): 9 s on 16 vCPUs (AMD EPYC).", "Together these used 6.7 vCPU-minutes."]}}